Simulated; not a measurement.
{"formula": "CeRu2Si2", "space_group": "I4/mmm", "property": "the elastic constants, and the bulk, shear and Young's moduli", "method": {"name": "small strains, starting from the crystal as relaxed in LDA", "program": "our DFT code", "run_in": "LDA", "as_run": ["Our DFT code strained the relaxed crystal, in LDA."], "in_general": "The cell is strained slightly along each independent direction, its atoms are relaxed, and the elastic constants are read from the stresses, in the ground state's own method and magnetic order. The moduli are Hill's means for a dense polycrystal at 0 K. They say how a perfect crystal gives at first, and nothing of when it yields or breaks. Our DFT code, VASP or ABINIT gives the forces and stresses, and our own scripts fit the constants to them. Outside our DFT code they also relax the atoms, and they correct VASP's stress for its cutoff."}, "notes": ["Our DFT code strained the relaxed crystal, in LDA."], "values": {"bulk_modulus_in_GPa": 170, "shear_modulus_in_GPa": 79, "Young's_modulus_in_GPa": 205}, "structure": {"cell": {"a": 4.129, "c": 9.533}, "sites": [["Ce", "2a", 0, 0, 0], ["Ru", "4d", 0, 0.5, 0.25], ["Si", "4e", 0, 0, 0.3685]], "relaxed_in": "LDA", "starting_structure": "a measured one from the Crystallography Open Database"}, "notes_on_the_results": {"notes": ["Elastic constants in GPa (atoms relaxed under strains of about 2%, x along a and y in the plane of a and b): C₁₁ = 267, C₁₂ = 170, C₁₃ = 103, C₃₃ = 252, C₄₄ = 76.4, C₆₆ = 123.", "A polycrystal, by Hill's mean: bulk modulus 170 GPa, shear modulus 78.9 GPa, Young's modulus 205 GPa, Poisson's ratio 0.30."]}, "run_times": {"this_calculation": ["Our DFT code, LDA relaxation in a fixed cell for the elastic constants, 4 runs (5 atoms, 16×16×16 k-mesh): from 27 s (3 steps) to 58 s (5 steps) on 16 vCPUs (AMD EPYC), summing to 2.7 min."]}}